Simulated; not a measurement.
{"formula": "CoZn5", "space_group": "Cmmm", "property": "Bader charges", "method": {"name": "r²SCAN, with Bader's analysis of the density", "program": "our DFT code", "known_error": "In our tests on over 100 crystals, our DFT code's and VASP's mean charges of an element differed by 0.01 e in the median, and by about 0.3 e at most, in perchlorates, where our DFT code's match a calculation with all the electrons."}, "notes": ["Sites are numbered by element in the order of the structure's list, and are given only where an element's atoms differ by 0.05 e or more.", "A Bader charge is not an oxidation state: in a salt it's usually smaller, and in an alloy it also counts how the atoms share the space.", "Our own script averages the atoms' charges, and gives any maximum of the density on a bond between two like atoms of a non-metal or metalloid to those atoms.", "Electrons between the atoms, as in an electride, count as an atom's unless the density has a maximum there.", "The remaining notes are on the crystal's structure and ground state.", "r²SCAN puts the magnetic metals Cr, Fe and Co too low in energy beside many of their compounds, so one that has been made can seem unstable, most of all where that element is among its competing phases.", "r²SCAN can give a metal moments that are too large, or that the real one lacks, and can choose the wrong order."], "structure": {"cell": {"a": 3.598, "b": 11.533, "c": 3.79}, "sites": [["Co", "2a", 0, 0, 0], ["Zn", "2c", 0.5, 0, 0.5], ["Zn", "4i", 0, 0.338, 0], ["Zn", "4j", 0, 0.164, 0.5]], "relaxed_in": "r²SCAN", "starting_structure": "a calculated one from the Alexandria database"}, "values": {"mean_charges_e": {"Co": -0.14, "Zn": 0.03}, "charges_of_unlike_sites_e": {"Zn1": 0.11, "Zn2": 0.05, "Zn3": -0.03}, "mean_basin_volumes_Å3": {"Co": 13.1, "Zn": 13.1}}, "ground_state": {"method": "r²SCAN", "program": "our DFT code", "energy_above_hull_meV_per_atom": 64, "magnetic_order": "antiferromagnetic"}, "run_times": {"this_property": ["Our DFT code, r²SCAN single point with Bader charges (12 atoms, 600 k-points, spin-polarised): 36 s on 16 vCPUs (AMD EPYC)."]}}